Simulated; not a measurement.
{"formula": "RbBiOsO6", "space_group": "P312", "property": "refractive index and optical absorption", "method": {"name": "r²SCAN by independent particles, moved to HSE06's gap, without excitons, local fields, phonons or spin–orbit coupling", "program": "dft", "known_error": "In our tests on 54 crystals with direct gaps over 1.2 eV, it missed the refractive index measured below the gap by 3% on average, while Abbe numbers were about a quarter too high, and absorption near the edge was often only half the measured."}, "notes": ["If p, d or f levels of Bi and Os form a band edge, spin–orbit coupling mixes them, which can brighten a weak or forbidden transition, though not one that parity forbids, and can shrink the spread between polarisations.", "The onsets share the error of HSE06's gap. In our tests on 13 compounds of Ru, Rh or Os without moments, to which it gave under 2.3 eV, HSE06's gap was always wider than the measured one, by 0.35 eV on average.", "Coordinates of k are in the reciprocal axes of the conventional cell.", "The remaining notes are on the crystal's structure and ground state.", "With spin–orbit coupling a gap in r²SCAN is usually too narrow, so it needn't be nearer the real one than the gap without."], "caution": "Some of these results are doubtful; see the notes after them.", "values": {"refractive_index_at_long_wavelengths": 3.15, "electronic_permittivity": 10.5, "refractive_index_at_589_nm": 1.09, "refractive_index_at_589_nm_by_polarisation": {"across c": 0.44, "along c": 2.37}, "birefringence_at_long_wavelengths": 1.537, "birefringence_at_589_nm": 1.93, "abbe_number": null, "onset_of_direct_absorption_at_1_per_μm_eV": 1.36, "onset_above_band_gap_eV": 0.15, "onset_of_direct_absorption_at_10_per_μm_eV": 1.37, "direct_absorption_at_589_nm_per_μm": 49, "efficiency_of_an_ideal_solar_cell_0.5_μm_thick_by_direct_absorption_percent": 28.6}, "structure": {"cell": {"a": 5.603, "c": 6.072}, "sites": [["Rb", "1a", 0, 0, 0], ["Bi", "1d", "1/3", "2/3", 0.5], ["Os", "1f", "2/3", "1/3", 0.5], ["O", "6l", 0.4063, 0.0509, 0.6777]], "relaxed_in": "r²SCAN", "starting_structure": "a calculated one from the Alexandria database"}, "ground_state": {"method": "r²SCAN", "program": "dft", "energy_above_hull_meV_per_atom": 82, "magnetic_order": "none"}, "notes_on_the_results": {"notes": ["Every transition is moved up by 0.38 eV, which makes the least direct gap 1.36 eV, as in HSE06. The band gap in HSE06 is 1.21 eV, and without phonons nothing is absorbed between the two.", "The transition across r²SCAN's least direct gap, at a point near k = (0.65, −0.33, 0.03), is weak: its Kane energy 2|p|²/m is 0.69 eV, as a mean over polarisations (1.0 across c and 0.00 along c). No transition at that point up to 3.0 eV higher has a mean Kane energy of 1 eV. But absorption is strong just above that gap, so the transition across the least direct gap doesn't describe the edge.", "Some polarisation reaches 1 per μm at 1.36 eV, and at 2.38 eV all of them do, a spread of 1.02 eV. By axis, it is first reached at 1.36 eV across c and 2.38 eV along c. In between, the strongest absorption falls back to 0.00 per μm, at 2.32 eV.", "Up to 8 eV, the mean ε₂, smoothed by 0.1 eV, has 5 peaks, of which the lowest in energy and the most prominent are 29 at 1.6 eV, 3.5 at 2.6 eV, 4.7 at 3.4 eV and 3.5 at 6.5 eV.", "Light of 589 nm lies above the direct gap, so the index there is the real part of a complex one, which we haven't tested and which can change fast with the wavelength. The mean index doesn't rise from 656 nm to 486, where it is 2.48 and 1.77, so it has no Abbe number.", "The mean indices, the absorption, its onsets and the efficiency are from n and k averaged over the three principal polarisations, whose permittivities are the eigenvalues of the complex tensor. The electronic permittivity is the mean of those eigenvalues in the static limit, and so needn't be the mean index squared. At 589 nm the three polarisations have indices of 0.44, 0.44 and 2.37, and coefficients 4πk/λ of 74, 74 and 0.06 per μm. Where the polarisations differ much, a real film or powder can be far from their mean, depending on its grains' size and orientation. For the first and second polarisations, ε₁ is negative, and a flat face would reflect 87% of the light, so the coefficient says how fast light dies away inside the crystal, and not how much of a beam is absorbed. Strong transitions at lower photon energies push at least one polarisation's ε₁ near or below zero there. Local fields and those transitions' lifetimes would move and weaken that resonance, so the values at this wavelength are only rough.", "Sunlight (AM1.5G) offers 39.3 mA/cm² above the band gap of 1.21 eV, of which a film 500 nm thick on a mirror, with no reflection at its front, absorbs 33.9 by direct transitions. With only the radiative loss of a perfect absorber with that gap, a film's efficiency would be 28.6%.", "At photon energies where a polarisation has a negative ε₁ and an ε₂ under 0.05, it reflects light and hardly absorbs it, so its k counts as zero in the absorption, the onsets and the efficiency.", "Spin–orbit coupling, which is left out, narrows the least direct gap by 0.20 eV, and may move the onsets by as much.", "The remaining notes are on the crystal's structure and ground state.", "At its size, the gap in r²SCAN is typically 20 to 40% too narrow, by our tests, and can be under half the real one."]}, "run_times": {"this_property": ["HSE06 single point with band energies (9 atoms, 5×5×5 k-mesh, bands at 7 k-points): 64 s on 16 vCPUs (Intel Xeon).", "HSE06 single point (9 atoms, 5×5×5 k-mesh): 24 s on 16 vCPUs (Intel Xeon).", "r²SCAN single point with independent-particle optics (9 atoms, 294 k-points, 77 bands, k·p interpolation between the k-points): 91 s on 4 vCPUs (Intel Xeon).", "r²SCAN single point with independent-particle optics (9 atoms, 294 k-points, 1 k-point for the optics, 18 empty bands): 37 s on 4 vCPUs (Intel Xeon).", "Together these used 32 vCPU-minutes."]}}